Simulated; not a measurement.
{"material": "amorphous In₇₁Ga₁₆Zn₁₃ oxide", "nominal_atomic_percent": {"Ga": 6.57, "In": 29.16, "O": 58.93, "Zn": 5.34}, "how_its_cells_were_made": "The learned potential PET-MAD-S 1.6 cooled 6 melts of about 101 atoms (starting temperature 2900 to 3400 K) at 65 to 75 K/ps, with its pressure corrected to DFT's, to 45% of their starting temperature, and then to 300 K in a few ps. VASP, in r²SCAN+rVV10 without spin, then relaxed each glass's atoms and volume at 0 K. Springs kept the hot anions from pairing. So fast a quench leaves more disorder than a real glass has, and the composition may really crystallise or unmix.", "cell": "Number 1 of 6. One cell's values scatter about the glass's.", "atoms_in_the_cell": {"Ga": 7, "In": 29, "O": 59, "Zn": 5}, "structure": {"method": "A learned potential's quench, last relaxed in r²SCAN+rVV10 by our DFT code.", "cubic_cell_side_angstrom": 10.839, "positions_angstrom": {"Ga": [[7.29, 10.34, 4.57], [3.66, 4.96, 8.72], [7.3, 8.39, 9.61], [2.58, 7.02, 10.26], [0.86, 9.02, 5.08], [4.46, 6.23, 2.07], [4.64, 9.7, 10.46]], "In": [[0.8, 4.14, 9.7], [8.53, 2.58, 7.4], [4.37, 3.18, 5.58], [7.88, 5.46, 1.39], [9.85, 2.93, 1.28], [2.24, 8.69, 2.03], [9.91, 0.05, 2.2], [0.64, 1.2, 7.84], [4.4, 0.43, 2.72], [10.22, 8.73, 10.7], [2.3, 3.21, 2.98], [5.04, 3.17, 1.01], [7.76, 7.64, 5.93], [1.87, 0.84, 0.46], [9.36, 9.54, 7.59], [1.85, 6.12, 4.26], [8.89, 5.8, 9.03], [10.28, 1.32, 4.84], [2.92, 0.36, 5.6], [7.25, 0.59, 10.38], [9.42, 4.86, 4.32], [1.13, 3.89, 6.5], [4.34, 8.44, 4.79], [0.75, 7.1, 7.25], [3.83, 1.93, 8.86], [4.58, 7.71, 7.83], [5.93, 0.06, 7.19], [6.99, 8.56, 2.15], [7.17, 2.4, 3.79]], "O": [[3.54, 1.78, 4.15], [5.85, 9.17, 8.73], [0.68, 10.09, 1.02], [2.68, 6.64, 8.19], [9.87, 4.77, 0.18], [5.07, 0.65, 10.04], [6.05, 3.88, 4.68], [0.23, 5.51, 5.6], [3.64, 7.43, 0.92], [0.01, 5.73, 8.55], [9.06, 9.03, 1.62], [4.2, 1.47, 6.92], [4.27, 9.64, 6.54], [8.2, 7.59, 8.05], [8.48, 3.74, 2.71], [0.82, 7.87, 3.39], [6.33, 0.98, 5.25], [0.94, 4.8, 2.81], [5.61, 7.2, 6.02], [9.07, 2.97, 5.37], [10.83, 10.3, 4.11], [8.03, 8.59, 4.03], [6.27, 6.62, 2.14], [1.23, 1.89, 5.89], [8.47, 0.66, 3.68], [4.03, 4.48, 2.24], [3.58, 7.05, 3.48], [2.35, 3.54, 8.19], [1.41, 10.2, 6.67], [9.39, 6.26, 2.66], [10.19, 8.26, 6.07], [8.61, 9.81, 9.61], [4.58, 3.52, 9.81], [3.31, 8.74, 9.53], [0.6, 2.41, 10.81], [6.82, 4.1, 0.31], [5.1, 6.21, 9.24], [6.0, 1.66, 2.12], [2.62, 4.24, 4.96], [9.67, 0.67, 6.98], [3.49, 10.18, 1.09], [3.2, 2.02, 1.48], [6.38, 9.39, 0.35], [2.14, 0.63, 9.16], [10.53, 3.07, 8.05], [7.15, 1.35, 8.38], [5.73, 9.68, 3.5], [2.96, 9.87, 3.87], [2.49, 5.18, 10.35], [8.82, 1.19, 0.73], [0.19, 1.94, 2.81], [7.54, 9.72, 6.37], [0.95, 7.41, 0.44], [8.07, 5.7, 5.6], [2.12, 7.74, 5.72], [0.24, 8.81, 8.74], [4.78, 4.47, 7.19], [7.7, 4.37, 8.15], [8.22, 7.06, 10.63]], "Zn": [[9.74, 8.08, 3.27], [0.16, 5.93, 1.45], [6.32, 5.14, 6.18], [6.21, 4.57, 9.34], [2.07, 9.56, 8.38]]}}, "density": {"method": "The volume that VASP's r²SCAN+rVV10 gave after the learned potential's quench.", "known_error": "It was 4% from the measured density (root mean square) in 45 oxide glasses and dense films.", "g_per_cm3": 6.64}, "thermal_conductivity": {"method": "Calculated by the harmonic theory of Allen and Feldman, in r²SCAN+rVV10 without spin, by our plane-wave PAW DFT code. That relaxed the cell's atoms again at its volume, to 0.003 eV/Å, and found its force constants by perturbation theory, at 500 eV and Γ. They were interpolated to 4×4×4 wavevectors, with the long-ranged forces of the Born charges. A mode's diffusivity sums its couplings to the others by the heat flux, and we gave that sum's delta function a Gaussian's standard deviation of 1 meV, which is four spacings of the lower half of the modes. The modes have Bose–Einstein statistics, and the structure is frozen at every temperature. Anharmonicity, the long free paths of sound waves, any electrons' heat and a film's interfaces are left out.", "known_error": "It usually reads low, and it failed its check on films. For about 55 bulk oxide glasses at room temperature, it gave a median 0.8 of the measured value, and 0.65 to 1.1 for eight in ten. About a quarter of those were measured as diffusivities, which we multiplied by our own heat capacities. For 19 oxide and nitride films the median was 0.8 too, but that range was 0.5 to 1.6, and it predicted the changes between one laboratory's films no better than assuming none. In–Zn and In–Ga–Zn oxides read 0.45 to 0.75, and no oxide of Hf or Zr could be checked. Other temperatures are nearly unchecked, and the cold values can be much lower still, as Si₃N₄'s was at 100 K.", "at_300_k_w_per_m_k": 0.82, "along_x_y_and_z_at_300_k_w_per_m_k": [0.754, 0.912, 0.794], "by_temperature_w_per_m_k": {"100 K": 0.461, "150 K": 0.607, "200 K": 0.707, "250 K": 0.774, "300 K": 0.82, "400 K": 0.875, "500 K": 0.904, "600 K": 0.921}}, "dielectric_response": {"method": "Perturbation theory in r²SCAN+rVV10 by our DFT code, on a shifted 2×2×2 mesh, with the ions' part from the harmonic modes at Γ. One soft mode can dominate that part in a cell.", "known_error": "These weren't themselves checked against measurements. In 356 oxide cells both constants were a median 2% above those of a method in VASP, whose static constant erred by about 25% against measured oxides. That one was 1.6 to 1.8 times too high for five of nine films with much La or Zr, and only 0.4 to 0.6 of the four highest measured constants, those of Nb₂O₅, SrTa₂O₆, LaLuO₃ and a bismuth borate.", "electronic_dielectric_constant": 4.43, "static_dielectric_constant": 14.8, "mean_born_charges_e": {"Ga": 3.05, "In": 3.27, "O": -2.15, "Zn": 2.13}}, "run_times": ["r²SCAN+rVV10 relaxation, perturbation theory with a field and Allen–Feldman sums in our DFT code (100 atoms): 767 s on 16 vCPUs (AMD EPYC)."]}